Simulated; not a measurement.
{"formula": "CdSnAs2", "space_group": "I-42d", "property": "electric field gradients and quadrupole couplings", "method": {"name": "r²SCAN+rVV10", "program": "dft", "known_error": "In our tests on 74 crystals, 83 quadrupole couplings of various elements lay typically 10% from the measured ones, and within 25% four times in five, though small ones can be far off."}, "notes": ["The gradients are for atoms at rest. Vzz is the tensor's principal value of largest size. A coupling is the size of eQVzz/h, for the isotope's tabulated quadrupole moment Q (Stone, IAEA, INDC(NDS)-0833, 2021).", "Spin–orbit coupling is left out, which can move the gradients at and beside Sn. In our tests it moved some heavy elements' by next to nothing, and Bi's in Bi₂Se₃ by over half."], "caution": "Some of these results are doubtful; see the notes after them.", "values": {"sites": {"Cd": {"Vzz_1e21_V_per_m2": 1.84, "asymmetry": 0.0}, "Sn": {"Vzz_1e21_V_per_m2": 0.05, "asymmetry": 0.0}, "As": {"Vzz_1e21_V_per_m2": -14.9, "asymmetry": 0.71, "Vzz_axis": "at 88° to its shortest bond (to Sn)", "isotope": "75As", "quadrupole_coupling_size_MHz": 112, "highest_NQR_line_MHz": 60.7}}}, "structure": {"cell": {"a": 6.115, "c": 11.967}, "sites": [["Cd", "4a", 0, 0, 0], ["Sn", "4b", 0, 0, 0.5], ["As", "8d", 0.2541, 0.25, 0.125]], "relaxed_in": "r²SCAN+rVV10", "starting_structure": "a calculated one from the Materials Project"}, "ground_state": {"method": "r²SCAN+rVV10", "program": "dft", "energy_above_hull_meV_per_atom": 0, "magnetic_order": "none"}, "notes_on_the_results": {"notes": ["By Löwdin's projections, As's p orbital along the axis of Vzz holds 1.59 electrons, and the two across it 1.22 each on average. These counts move charge from anions to cations, so they compare only between sites with like neighbours, and to about 0.03 electron. They can explain a change of tens of percent in a gradient, but no smaller one.", "At Cd and Sn, a coarser mesh of k-points may change the gradient by up to a quarter, or by 0.04 × 10²¹ V/m² where it is small.", "The remaining notes are on the crystal's structure and ground state.", "The ground state's bands, in r²SCAN+rVV10, touch or overlap only slightly, and that functional can close a real gap."]}, "run_times": {"this_property": ["r²SCAN+rVV10 single point with electric field gradients, 2 runs (8 atoms): 15 s (2,025 k-points) and 17 s (864 k-points) on 16 vCPUs.", "r²SCAN+rVV10 single point (8 atoms, 432 k-points): 26 s on 4 vCPUs (AMD EPYC).", "Together these used 10 vCPU-minutes."]}}